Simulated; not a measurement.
{"material": "GaN with Ca on 25% of the cation sites and Sn on 25% of the cation sites, stress-free", "wanted": "its permittivity, stiffness and piezoelectric constants", "series": ["GaN with 12 Ca on cation sites and 12 X on cation sites, in a cell of 48 formula units, stress-free: the element X changes", "GaN with 12 X on cation sites and 12 Sn on cation sites, in a cell of 48 formula units, stress-free: the element X changes", "GaN with n Ca on cation sites and n Sn on cation sites, in a cell of 48 formula units, stress-free: the number n changes"], "method": "Plane-wave PAW DFT in our DFT code, at 0 K, in a neutral periodic cell of 48 formula units, Ga24Ca12Sn12N48, with a smooth cutoff centred at 570 eV (510 in HSE06). Structures were searched with the learned potential PET-MAD, and relaxed on the forces of r²SCAN+rVV10. The cations are in one fixed quasi-random arrangement. The cell's a and c are relaxed, and it keeps its hexagonal shape. Values in r²SCAN, PBEsol, LDA and HSE06 are each relaxed again in that functional, on its own lattice. Gaps are between the last filled and the first empty level on four k-points that include Γ, after a search for lower electronic states. Optical permittivities and Born charges are by perturbation theory, on k-points that our DFT code refines. The ions' harmonic response, the stiffness and the Berry phases are by finite differences on a shifted 2×2×2 k-mesh, and in HSE06 on those four points.", "definitions": "Permittivities are relative and at fixed strain, stiffnesses are at fixed field, and piezoelectric constants are the proper ones. All are those of one domain, with no part from moving walls, hopping defects or a change of phase. Axis 3 is c, from a cation to the anion that it bonds along c, and the tensors are averaged about it. d33f = e33/C33 and e31f = e31 − e33·C13/C33 are a clamped film's, kt² = e33²/(e33² + ε₀·ε33·C33), and the sound speed is the longitudinal one at open circuit. The effective polar frequency is that at which one vibration with all the Born charges' strength would give the ions' part of the permittivity. The shifts are means along axis 3, for a field or a strain along it, and linearity is tested only there. Coordinations are Hoppe's effective ones.", "known_errors": ["Mean errors of r²SCAN+rVV10 against measurements at room temperature, with marks that were set beforehand: undoped wurtzites' stiffness, 5% on 15 values (mark 10%); undoped wurtzites' piezoelectric constants, 17% on 6 values (mark 20%); undoped wurtzites' static permittivity, 8% on 5 values (mark 15%); d33 in wurtzite alloys other than AlScN, 57% on 4 values (mark 30%), which misses; their gain in d33, 37% on 6 changes with doping (mark 50%); wurtzites' optical permittivity, 12% on 11 values (mark 10%) and 37% on 5 changes with doping (mark 50%), which misses.", "For GaN alone, the sizes were off by these amounts: static permittivity +0 to +1% (2 values); stiffness −2 to +5% (5 values); optical permittivity +1% (1 value).", "Most alloys' measured values are films' or resonators', and laboratories differ by up to about half, so that error may not all be the method's. Strained films, GaN's piezoelectric constants and hosts other than AlN, GaN and ZnO weren't checked against measurements.", "Against denser k-meshes, in three alloys, the semilocal permittivities, stiffnesses and e33 moved by 0.2% at most, and the shears' e by under 2%.", "In 8 polar cells VASP, along our DFT code's patterns of shifts, differed on average by 12.6% in the ions' part of ε33, 1.2% in e33 and 0.3% in C33.", "In 12 nitride alloys, the standard deviation between two or three quasi-random arrangements was 0 to 8% in e33, 1 to 12% in d33f and 0 to 5% in ε33."], "doubts": ["Some of these results are doubtful; see the notes after them."], "phases": {"wurtzite": {"static_permittivity_33": {"r²SCAN+rVV10": 12.98, "r²SCAN": 13.06, "HSE06": 12.15}, "static_permittivity_11": {"r²SCAN+rVV10": 11.6, "r²SCAN": 11.67, "HSE06": 10.88}, "optical_permittivity_33": {"r²SCAN+rVV10": 6.55, "r²SCAN": 6.52, "HSE06": 5.69}, "optical_permittivity_11": {"r²SCAN+rVV10": 6.3, "r²SCAN": 6.28, "HSE06": 5.58}, "e33_C_per_m2": {"r²SCAN+rVV10": 1.27, "r²SCAN": 1.19, "HSE06": 1.19}, "e31_C_per_m2": {"r²SCAN+rVV10": -0.53, "r²SCAN": -0.48, "HSE06": -0.47}, "e15_C_per_m2": {"r²SCAN+rVV10": -0.35, "r²SCAN": -0.31, "HSE06": -0.3}, "d33_pm_per_V": {"r²SCAN+rVV10": 10.2, "r²SCAN": 9.4, "HSE06": 8.8}, "d31_pm_per_V": {"r²SCAN+rVV10": -4.7, "r²SCAN": -4.3, "HSE06": -4.0}, "d15_pm_per_V": {"r²SCAN+rVV10": -5.9, "r²SCAN": -5.2, "HSE06": -4.9}, "d33f_pm_per_V": {"r²SCAN+rVV10": 5.94, "r²SCAN": 5.63, "HSE06": 5.44}, "e31f_C_per_m2": {"r²SCAN+rVV10": -1.11, "r²SCAN": -1.01, "HSE06": -0.98}, "thickness_coupling_kt2_percent": {"r²SCAN+rVV10": 6.1, "r²SCAN": 5.5, "HSE06": 5.7}, "C33_GPa": {"r²SCAN+rVV10": 213, "r²SCAN": 212, "HSE06": 218}, "C11_GPa": {"r²SCAN+rVV10": 217, "r²SCAN": 216, "HSE06": 225}, "C12_GPa": {"r²SCAN+rVV10": 108, "r²SCAN": 105, "HSE06": 106}, "C13_GPa": {"r²SCAN+rVV10": 98, "r²SCAN": 94, "HSE06": 94}, "C44_GPa": {"r²SCAN+rVV10": 58, "r²SCAN": 59, "HSE06": 63}, "sound_speed_along_c_km_per_s": {"r²SCAN+rVV10": 6.5, "r²SCAN": 6.48, "HSE06": 6.57}, "gap_eV": {"r²SCAN+rVV10": 0.36, "r²SCAN": 0.36, "PBEsol": 0.11, "LDA": 0.18, "HSE06": 1.14}, "lattice_constants_A": {"r²SCAN+rVV10": [3.414, 5.417], "r²SCAN": [3.423, 5.432], "PBEsol": [3.416, 5.423], "LDA": [3.383, 5.371], "HSE06": [3.419, 5.423]}, "no_value": {"PBEsol": "Its gap is under 0.3 eV, so no response was calculated.", "LDA": "Its gap is under 0.3 eV, so no response was calculated."}, "what_explains_them_in_r²SCAN+rVV10": {"c_over_a": 1.587, "mean_u": 0.3842, "least_and_most_buckling_of_a_column_A": [0.34, 0.82], "volume_per_cation_site_A3": 27.34, "density_g_per_cm3": 5.38, "by_element": {"Ga": {"coordination": 3.9, "bond_A": 1.967, "bader_charge_e": 1.63, "born_charge_11_33_e": [2.73, 2.81], "shift_against_N_pm_per_MV_per_cm": 0.3, "shift_against_N_pm_per_percent_of_strain": 0.61}, "Ca": {"coordination": 4.0, "bond_A": 2.298, "bader_charge_e": 1.46, "born_charge_11_33_e": [2.12, 2.22], "shift_against_N_pm_per_MV_per_cm": 0.35, "shift_against_N_pm_per_percent_of_strain": 2.29}, "Sn": {"coordination": 3.9, "bond_A": 2.067, "bader_charge_e": 1.96, "born_charge_11_33_e": [3.27, 3.4], "shift_against_N_pm_per_MV_per_cm": 0.39, "shift_against_N_pm_per_percent_of_strain": 1.31}, "N": {"coordination": 3.5, "bond_A": 2.025, "bader_charge_e": -1.67, "born_charge_11_33_e": [-2.71, -2.81]}}, "largest_shear_stress_that_the_held_shape_leaves_GPa": 1.6, "effective_polar_frequency_11_33_per_cm": [466, 438], "ions'_part_of_the_permittivity_33": {"linear": 6.43, "between fields of ±1 MV/cm": 6.44}, "with_the_ions_clamped": {"e33_C_per_m2": -0.65, "C33_GPa": 324}, "ions'_part_of_e33_C_per_m2": {"linear": 1.92, "between strains of ±0.5%": 1.92}}}}, "changes": {"from": "GaN, stress-free", "the wurtzite phase's static permittivity along c": {"r²SCAN+rVV10": 2.44, "r²SCAN": 2.43, "HSE06": 1.87, "methods_agree_on_the_sign": "yes"}, "the wurtzite phase's e33, in C/m²": {"r²SCAN+rVV10": 0.48, "r²SCAN": 0.46, "HSE06": 0.42, "methods_agree_on_the_sign": "yes"}, "the wurtzite phase's d33 with its plane clamped, in pm/V": {"r²SCAN+rVV10": 3.98, "r²SCAN": 3.81, "HSE06": 3.52, "methods_agree_on_the_sign": "yes"}, "the wurtzite phase's thickness coupling kt², in %": {"r²SCAN+rVV10": 4.5, "r²SCAN": 4.1, "HSE06": 4.1, "methods_agree_on_the_sign": "yes"}, "the wurtzite phase's C33, in GPa": {"r²SCAN+rVV10": -191, "r²SCAN": -187, "HSE06": -183, "methods_agree_on_the_sign": "yes"}}, "r²SCAN+rVV10_structure_of_the_wurtzite_phase": {"cell_A": [[10.241, 0.0, 0.0], [0.0, 11.825, 0.0], [0.0, 0.0, 10.835]], "fractional_positions": {"Ga": "0.9949 0.0020 0.0006; 0.1706 0.2419 0.9945; 0.9928 0.0108 0.4991; 0.1499 0.2545 0.5062; 0.9901 0.1746 0.7483; 0.1484 0.4068 0.7445; 0.9882 0.6616 0.2602; 0.9906 0.4971 0.5126; 0.9928 0.6559 0.7421; 0.3360 0.1757 0.2588; 0.5061 0.4173 0.2610; 0.5044 0.2514 0.5029; 0.5086 0.9278 0.2637; 0.5098 0.9174 0.7505; 0.8334 0.2522 0.9843; 0.6743 0.9996 0.5044; 0.8375 0.2459 0.5113; 0.6706 0.1699 0.7409; 0.8299 0.4155 0.7444; 0.6680 0.4953 0.9971; 0.8305 0.9164 0.2653; 0.6745 0.4974 0.5102; 0.8334 0.7506 0.5027; 0.6797 0.6610 0.7493", "Ca": "0.9979 0.1651 0.2349; 0.1633 0.4078 0.2481; 0.1573 0.9235 0.2283; 0.1582 0.9239 0.7594; 0.3536 0.0101 0.0076; 0.3359 0.0071 0.4798; 0.3335 0.1643 0.7259; 0.5091 0.4142 0.7461; 0.3273 0.4857 0.0033; 0.3278 0.6692 0.7466; 0.6979 0.0043 0.0017; 0.8400 0.7507 0.0004", "Sn": "0.9936 0.4916 0.9899; 0.1607 0.7502 0.0032; 0.1440 0.7588 0.5049; 0.5069 0.2549 0.9996; 0.5078 0.7492 0.9904; 0.3346 0.6642 0.2529; 0.3233 0.4831 0.5043; 0.5113 0.7551 0.5153; 0.6672 0.1629 0.2560; 0.8251 0.4161 0.2538; 0.6685 0.6689 0.2570; 0.8394 0.9201 0.7354", "N": "0.9573 0.9905 0.1731; 0.1905 0.2344 0.1701; 0.9926 0.1721 0.4473; 0.1427 0.4183 0.4549; 0.9847 0.0242 0.6752; 0.1357 0.2561 0.6836; 0.9973 0.1667 0.9390; 0.1433 0.3966 0.9290; 0.9753 0.5108 0.1830; 0.1533 0.7213 0.1976; 0.9843 0.6559 0.4419; 0.1368 0.9180 0.4421; 0.9885 0.4962 0.6930; 0.1349 0.7415 0.6881; 0.0147 0.6524 0.9235; 0.1601 0.9193 0.9830; 0.3606 0.0149 0.2303; 0.5045 0.2577 0.2020; 0.3283 0.2088 0.4403; 0.5144 0.4199 0.4465; 0.3540 0.9724 0.6902; 0.5259 0.2403 0.6719; 0.3381 0.1912 0.9333; 0.5196 0.4181 0.9558; 0.3549 0.4993 0.2201; 0.5024 0.7596 0.1958; 0.3316 0.6712 0.4522; 0.5319 0.9082 0.4388; 0.3077 0.4829 0.6912; 0.5318 0.7510 0.6999; 0.3326 0.6745 0.9619; 0.5269 0.9061 0.9291; 0.6692 0.9941 0.2136; 0.8113 0.2617 0.1699; 0.6731 0.1661 0.4470; 0.8305 0.4129 0.4470; 0.6688 0.0043 0.6859; 0.8298 0.2558 0.6919; 0.6751 0.1829 0.9244; 0.8241 0.4147 0.9325; 0.6606 0.5027 0.1913; 0.8351 0.7528 0.2162; 0.6725 0.6592 0.4484; 0.8333 0.9148 0.4506; 0.6923 0.5112 0.6828; 0.8353 0.7441 0.6857; 0.6618 0.6476 0.9333; 0.8677 0.9168 0.9157"}}, "notes_on_the_results": {"doubts": ["In r²SCAN+rVV10 and r²SCAN the wurtzite phase's gap is under 0.6 eV, where a functional's error in the gap can weigh heavily on the responses."]}, "run_times": ["one phase's search with PET-MAD, and its r²SCAN+rVV10 relaxations in our DFT code, 2 runs (96 atoms): 93 to 200 s each on 8 vCPUs (AMD EPYC, Intel Xeon).", "r²SCAN+rVV10 relaxations and responses to fields and strains, for 1 phase, in our DFT code (96 atoms): 5,129 s on 16 vCPUs (AMD EPYC).", "the phases relaxed again in r²SCAN, in our DFT code, with steps from PET-MAD (96 atoms): 81 s on 8 vCPUs (Intel Xeon).", "r²SCAN relaxations and responses to fields and strains, for 1 phase, in our DFT code (96 atoms): 8,813 s on 16 vCPUs (Intel Xeon).", "the phases relaxed again in PBEsol, in our DFT code, with steps from PET-MAD (96 atoms): 136 s on 8 vCPUs (Intel Xeon).", "PBEsol relaxations and responses to fields and strains, for 1 phase, in our DFT code (96 atoms): 74 s on 16 vCPUs (Intel Xeon).", "the phases relaxed again in LDA, in our DFT code, with steps from PET-MAD (96 atoms): 154 s on 8 vCPUs (Intel Xeon).", "LDA relaxations and responses to fields and strains, for 1 phase, in our DFT code (96 atoms): 67 s on 16 vCPUs (Intel Xeon).", "HSE06 relaxations and responses to fields and strains, for 1 phase, in our DFT code (96 atoms): 12,195 s on 16 vCPUs (Intel Xeon)."]}